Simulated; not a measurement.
{"formula": "SrCu2P4", "space_group": "Fddd", "property": "Bader charges", "method": {"name": "r²SCAN, with Bader's analysis of the density", "program": "our DFT code", "known_error": "In our tests on over 100 crystals, our DFT code's and VASP's mean charges of an element differed by 0.01 e in the median, and by about 0.3 e at most, in perchlorates, where our DFT code's match a calculation with all the electrons."}, "notes": ["A Bader charge is not an oxidation state: in a salt it's usually smaller, and in an alloy it also counts how the atoms share the space.", "Our own script averages the atoms' charges, and gives any maximum of the density on a bond between two like atoms of a non-metal or metalloid to those atoms.", "Electrons between the atoms, as in an electride, count as an atom's unless the density has a maximum there."], "values": {"mean_charges_e": {"Sr": 1.49, "Cu": 0.22, "P": -0.48}, "mean_basin_volumes_Å3": {"Sr": 18.9, "Cu": 14.0, "P": 19.9}}, "structure": {"origin_choice": 2, "cell": {"a": 5.341, "b": 9.871, "c": 19.217}, "sites": [["Sr", "8a", 0.125, 0.125, 0.125], ["Cu", "16g", 0.125, 0.125, 0.5015], ["P", "32h", 0.0547, 0.3121, 0.5721]], "relaxed_in": "r²SCAN", "starting_structure": "a calculated one, made by putting other elements into a structure from the Materials Project or the Crystallography Open Database and relaxing it with the learned potential PET-OMat"}, "ground_state": {"method": "r²SCAN", "program": "our DFT code", "energy_above_hull_meV_per_atom": 0, "magnetic_order": "none"}, "run_times": {"this_property": ["Our DFT code, r²SCAN single point with Bader charges (14 atoms, 384 k-points): 15 s on 16 vCPUs (AMD EPYC)."]}}